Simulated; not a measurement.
{"formula": "SrAg6In2", "space_group": "P4/mmm", "property": "Bader charges", "method": {"name": "r²SCAN, with Bader's analysis of the density", "program": "our DFT code", "known_error": "In our tests on over 100 crystals, our DFT code's and VASP's mean charges of an element differed by 0.01 e in the median, and by about 0.3 e at most, in perchlorates, where our DFT code's match a calculation with all the electrons."}, "notes": ["Sites are numbered by element in the order of the structure's list, and are given only where an element's atoms differ by 0.05 e or more.", "A Bader charge is not an oxidation state: in a salt it's usually smaller, and in an alloy it also counts how the atoms share the space.", "Our own script averages the atoms' charges, and gives any maximum of the density on a bond between two like atoms of a non-metal or metalloid to those atoms.", "Electrons between the atoms, as in an electride, count as an atom's unless the density has a maximum there."], "structure": {"cell": {"a": 4.665, "c": 9.097}, "sites": [["Sr", "1a", 0, 0, 0], ["Ag", "1b", 0, 0, 0.5], ["Ag", "1d", 0.5, 0.5, 0.5], ["Ag", "4i", 0, 0.5, 0.3214], ["In", "2h", 0.5, 0.5, 0.1573]], "relaxed_in": "r²SCAN", "starting_structure": "a calculated one from the Alexandria database"}, "values": {"mean_charges_e": {"Sr": 1.42, "Ag": -0.19, "In": -0.15}, "charges_of_unlike_sites_e": {"Ag1": -0.03, "Ag2": -0.05, "Ag3": -0.26}, "mean_basin_volumes_Å3": {"Sr": 21.4, "Ag": 20.5, "In": 26.9}}, "ground_state": {"method": "r²SCAN", "program": "our DFT code", "energy_above_hull_meV_per_atom": 55, "magnetic_order": "none"}, "run_times": {"this_property": ["Our DFT code, r²SCAN single point with Bader charges (9 atoms, 432 k-points): 23 s on 4 vCPUs (AMD EPYC)."]}}